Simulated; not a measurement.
{"formula": "C12H16I3KMnO15", "space_group": "P1", "property": "surface energy and band edges", "of": {"face": "(1 0 0)", "terminations": ["O (out of HO), with H (out of H2O) at 0.35 Å, H at 0.44 Å, O (out of OI) at 0.83 Å and CHO at 1.09 Å beneath it as cut", "I (out of OI), with HO (out of H2O) at 0.45 Å, H (out of HO) at 0.76 Å and H at 0.87 Å beneath it as cut"]}, "method": {"name": "r²SCAN+U+rVV10 (U = 1.7 eV on Mn) on a slab", "program": "dft"}, "notes": ["The cut isn't flat, but goes round some atoms.", "The slab's two sides differ, so its energy and stress are their means, and any pair of numbers is in the order of the terminations.", "With a U, the d or f electrons at a face may have several states, and no other was sought.", "The slab is bare and stoichiometric. A learned potential (PET-OMat) chose its cut.", "The values leave out spin–orbit coupling.", "The remaining notes are on the crystal's structure and ground state.", "In our tests on oxides of divalent Mn or Ni, the gap in r²SCAN with a U was mostly too narrow, by up to 1.8 eV.", "With spin–orbit coupling a gap in r²SCAN+U+rVV10 is usually too narrow, so it needn't be nearer the real one than the gap without.", "r²SCAN+U+rVV10 can choose the wrong magnetic order, or give one to a crystal that really has none."], "caution": "Some of these results are doubtful; see the notes after them.", "structure": {"cell": {"a": 5.752, "b": 9.037, "c": 10.891, "alpha": 92.43, "beta": 92.36, "gamma": 97.21}, "sites": [["K", "1a", -0.0027, 0.0049, -0.003], ["Mn", "1a", 0.6181, 0.0968, 0.7326], ["H", "1a", 0.0656, 0.0039, 0.6996], ["H", "1a", 0.0844, 0.6407, 0.9173], ["H", "1a", 0.1377, 0.6528, 0.7157], ["H", "1a", 0.1423, 0.0216, 0.2883], ["H", "1a", 0.1585, 0.2713, 0.3025], ["H", "1a", 0.2701, 0.3443, 0.0066], ["H", "1a", 0.3975, 0.3648, 0.8149], ["H", "1a", 0.4405, 0.4218, 0.1883], ["H", "1a", 0.4835, 0.9571, 0.9577], ["H", "1a", 0.5043, -0.0106, 0.3936], ["H", "1a", 0.523, 0.3284, 0.4207], ["H", "1a", 0.463, 0.1324, 0.9658], ["H", "1a", 0.7054, 0.4957, 0.9132], ["H", "1a", 0.8357, 0.0858, 0.5025], ["H", "1a", 0.8011, 0.491, 0.6389], ["H", "1a", 0.9078, 0.7943, 0.5909], ["C", "1a", 0.2671, 0.0739, 0.5169], ["C", "1a", 0.303, 0.2167, 0.2678], ["C", "1a", 0.4292, 0.3013, 0.1663], ["C", "1a", 0.4975, 0.0923, 0.4499], ["C", "1a", 0.5049, 0.223, 0.3657], ["C", "1a", 0.6127, 0.7616, 0.7022], ["C", "1a", 0.6755, 0.2579, 0.1806], ["C", "1a", 0.738, 0.4366, 0.8268], ["C", "1a", 0.7788, 0.5484, 0.7274], ["C", "1a", 0.8719, 0.8036, 0.6893], ["C", "1a", 0.9555, 0.3576, 0.8464], ["C", "1a", 0.9758, 0.6788, 0.7549], ["O", "1a", 0.0091, 0.7207, 0.8812], ["O", "1a", 0.0809, 0.0391, 0.4531], ["O", "1a", 0.1417, 0.4362, 0.8874], ["O", "1a", 0.2263, 0.0696, 0.2213], ["O", "1a", 0.2799, 0.0951, 0.6325], ["O", "1a", 0.3373, 0.2629, 0.0467], ["O", "1a", 0.4676, 0.8482, 0.7046], ["O", "1a", 0.484, 0.0465, 0.9104], ["O", "1a", 0.5437, 0.3293, 0.7896], ["O", "1a", 0.5605, 0.6168, 0.7147], ["O", "1a", 0.6896, 0.1159, 0.5377], ["O", "1a", 0.7177, 0.2216, 0.2966], ["O", "1a", 0.8155, 0.2512, 0.1017], ["O", "1a", 0.9282, 0.9493, 0.7392], ["O", "1a", 0.9373, 0.2208, 0.8185], ["I", "1a", 0.2183, 0.5984, 0.4385], ["I", "1a", 0.498, 0.7347, 0.0816], ["I", "1a", 0.8716, 0.6737, 0.2626]], "relaxed_in": "r²SCAN+U+rVV10 (U = 1.7 eV on Mn)", "starting_structure": "a measured one from the Crystallography Open Database", "slab": {"atoms": 144, "thickness_A": 17.1, "surface_cell": {"a": 9.04, "b": 10.89, "gamma": 92.4}}}, "values": {"mean_surface_energy_J_per_m2": null, "ionisation_energy_eV": null, "electron_affinity_eV": null}, "ground_state": {"method": "r²SCAN+U+rVV10", "program": "dft", "energy_above_hull_meV_per_atom": 160, "magnetic_order": "ferromagnetic", "kind_of_order_is_decided_in_this_method": false}, "notes_on_the_results": {"notes": ["As cut, the slab has an electric field inside, from a polar cut or from charge that passes between its sides, and it wasn't relaxed. Another termination of this face needn't have one. Such a field tilts a slab's levels, and makes its energy depend on its thickness. So its figures are unreliable, and none is given as a value.", "The cut breaks 2.0 K–O (2.73 to 2.87 Å) bonds per nm², besides 1.0 K–O (2.98 Å) contacts and 4.1 H···O (1.61 to 1.87 Å) hydrogen bonds, for the two new faces together.", "The remaining notes are on the crystal's structure and ground state.", "The magnetic order is undecided, since the lowest states are too close to rank with confidence."], "on_the_method": {"known_error": "None applies, since it gives no value."}}, "run_times": {"this_property": ["The learned potential PET-OMat, first guess at the structure, which DFT may not use (48 atoms): 45 s on 4 vCPUs (Intel Xeon).", "The learned potential PET-OMat, screening and relaxations of candidate slabs, 8 runs: from 14 s (at most 96 atoms) to 15 min (at most 200 atoms, 7 faces) on 16 vCPUs, summing to 55 min.", "r²SCAN+U+rVV10 single point, 19 runs (spin-polarised): from 24 s (48 atoms, 24 k-points) to 34 min (144 atoms, 50 k-points, cell with vacuum) on 16 vCPUs, summing to 2.2 h.", "r²SCAN+U+rVV10 single point with band energies (48 atoms, 12 k-points, bands at 1 k-point, spin-polarised): 20 s on 16 vCPUs (Intel Xeon).", "HSE06 single point with band energies (48 atoms, 12 k-points, bands at 3 k-points, spin-polarised): 2.3 min on 32 vCPUs (Intel Xeon).", "Together these used 52 vCPU-hours.", "These runs were for 8 cuts of its faces together."]}}